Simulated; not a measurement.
{"formula": "MoCr2C", "space_group": "Cmcm", "property": "Bader charges", "method": {"name": "r²SCAN, with Bader's analysis of the density", "program": "our DFT code", "known_error": "In our tests on over 100 crystals, our DFT code's and VASP's mean charges of an element differed by 0.01 e in the median, and by about 0.3 e at most, in perchlorates, where our DFT code's match a calculation with all the electrons."}, "notes": ["A Bader charge is not an oxidation state: in a salt it's usually smaller, and in an alloy it also counts how the atoms share the space.", "Our own script averages the atoms' charges, and gives any maximum of the density on a bond between two like atoms of a non-metal or metalloid to those atoms.", "Electrons between the atoms, as in an electride, count as an atom's unless the density has a maximum there.", "The remaining notes are on the crystal's structure and ground state.", "r²SCAN puts the magnetic metals Cr, Fe and Co too low in energy beside many of their compounds, so one that has been made can seem unstable, most of all where that element is among its competing phases."], "values": {"mean_charges_e": {"Mo": 0.43, "Cr": 0.56, "C": -1.55}, "mean_basin_volumes_Å3": {"Mo": 13.7, "Cr": 9.5, "C": 9.2}}, "structure": {"cell": {"a": 2.923, "b": 8.537, "c": 6.708}, "sites": [["Mo", "4c", 0, 0.0602, 0.25], ["Cr", "8f", 0, 0.3503, 0.0589], ["C", "4c", 0, 0.7661, 0.25]], "relaxed_in": "r²SCAN", "starting_structure": "a calculated one from the Alexandria database"}, "ground_state": {"method": "r²SCAN", "program": "our DFT code", "energy_above_hull_meV_per_atom": 162, "magnetic_order": "none"}, "run_times": {"this_property": ["Our DFT code, r²SCAN single point with Bader charges (8 atoms, 1,080 k-points): 27 s on 4 vCPUs (AMD EPYC)."]}}